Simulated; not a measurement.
{"formula": "Li2B4O7", "space_group": "I4_1cd", "property": "electric field gradients and quadrupole couplings", "method": {"name": "r²SCAN", "program": "dft", "known_error": "In our tests on 74 crystals, 83 quadrupole couplings of various elements lay typically 10% from the measured ones, and within 25% four times in five, though small ones can be far off."}, "notes": ["The gradients are for atoms at rest. Vzz is the tensor's principal value of largest size. A coupling is the size of eQVzz/h, for the isotope's tabulated quadrupole moment Q (Stone, IAEA, INDC(NDS)-0833, 2021). A site's number counts its element's sites in the structure's order.", "The remaining notes are on the crystal's structure and ground state.", "The gap in r²SCAN is typically 20 to 30% too narrow, by our tests."], "caution": "Some of these results are doubtful; see the notes after them.", "values": {"sites": {"Li": {"Vzz_1e21_V_per_m2": 0.125, "asymmetry": 0.93, "isotope": "7Li", "quadrupole_coupling_size_MHz": 0.121, "highest_NQR_line_MHz": 0.069}, "B1": {"Vzz_1e21_V_per_m2": -0.64, "asymmetry": 0.52, "Vzz_axis": "at 16° to its shortest bond (to O)", "isotope": "11B", "quadrupole_coupling_size_MHz": 0.627, "highest_NQR_line_MHz": 0.328}, "B2": {"Vzz_1e21_V_per_m2": 2.55, "asymmetry": 0.17, "Vzz_axis": "at 89° to its shortest bond (to O)", "isotope": "11B", "quadrupole_coupling_size_MHz": 2.51, "highest_NQR_line_MHz": 1.26}, "O1": {"Vzz_1e21_V_per_m2": -8.97, "asymmetry": 0.87, "isotope": "17O", "quadrupole_coupling_size_MHz": 5.55, "highest_NQR_line_MHz": 1.5}, "O2": {"Vzz_1e21_V_per_m2": 7.2, "asymmetry": 0.22, "isotope": "17O", "quadrupole_coupling_size_MHz": 4.46, "highest_NQR_line_MHz": 1.33}, "O3": {"Vzz_1e21_V_per_m2": 7.79, "asymmetry": 0.2, "isotope": "17O", "quadrupole_coupling_size_MHz": 4.82, "highest_NQR_line_MHz": 1.44}, "O4": {"Vzz_1e21_V_per_m2": 8.76, "asymmetry": 0.21, "isotope": "17O", "quadrupole_coupling_size_MHz": 5.42, "highest_NQR_line_MHz": 1.61}}}, "structure": {"cell": {"a": 9.443, "c": 10.471}, "sites": [["Li", "16b", 0.1569, 0.1727, 0], ["B", "16b", 0.0521, 0.1128, 0.7409], ["B", "16b", 0.0853, 0.3317, 0.6093], ["O", "8a", 0, 0, 0.1613], ["O", "16b", 0.058, 0.3438, 0.089], ["O", "16b", 0.0689, 0.1778, 0.3134], ["O", "16b", 0.1362, 0.2193, 0.6753]], "relaxed_in": "r²SCAN", "starting_structure": "a measured one from the Crystallography Open Database"}, "ground_state": {"method": "r²SCAN", "program": "dft", "energy_above_hull_meV_per_atom": 1, "magnetic_order": "none"}, "notes_on_the_results": {"notes": ["By Löwdin's projections, B1's p orbital along the axis of Vzz holds 0.59 electrons, and the two across it 0.58 each on average; B2's p orbital along the axis of Vzz holds 0.53 electrons, and the two across it 0.62 each on average. These counts move charge from anions to cations, so they compare only between sites with like neighbours, and to about 0.03 electron. In our tests an imbalance of under 0.2 electron followed the gradient poorly.", "Where the asymmetry is near 1, Vzz's sign and axis say little.", "The remaining notes are on the crystal's structure and ground state.", "Learned potentials relaxed some other structures of this formula and put them higher, and DFT didn't calculate them, so one may still be lower."]}, "run_times": {"this_property": ["r²SCAN single point with electric field gradients (52 atoms, 5×5×5 k-mesh): 13 s on 16 vCPUs (AMD EPYC).", "r²SCAN single point (52 atoms, 5×5×5 k-mesh): 23 s on 16 vCPUs (AMD EPYC).", "Together these used 9.6 vCPU-minutes."]}}